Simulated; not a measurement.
{"formula": "Ba2Mn2S5", "space_group": "C2/m", "property": "band gap", "method": {"name": "HSE06, without phonons or spin–orbit coupling", "program": "dft", "known_error": "In our tests on 44 magnetic insulators of 3d metals, HSE06 missed the measured gap, mostly an edge of absorption, by 0.7 eV on average, and was usually too wide."}, "notes": ["Whether the gap is direct is judged in the zone of the magnetic cell, which is twice as large as the crystal's primitive cell and folds its bands.", "HSE06 can hold up moments and open a false gap in a compound that is really a metal, as many with one d electron or a mixed valence are.", "The remaining notes are on the crystal's structure and ground state.", "r²SCAN can choose the wrong magnetic order, or give one to a crystal that really has none."], "values": {"band_gap_eV": 0.82, "gap_type": "direct", "least_direct_gap_eV": 0.82}, "structure": {"cell": {"a": 13.13, "b": 4.15, "c": 8.069, "beta": 93.79}, "sites": [["Ba", "4i", 0.42, 0, 0.6992], ["Mn", "4i", 0.1629, 0, 0.884], ["S", "2a", 0, 0, 0], ["S", "4i", 0.102, 0, 0.6133], ["S", "4i", 0.2495, 0, 0.1524]], "relaxed_in": "r²SCAN", "starting_structure": "a calculated one from the Alexandria database"}, "ground_state": {"method": "r²SCAN", "program": "dft", "energy_above_hull_meV_per_atom": 85, "band_gap_eV": 0.57, "magnetic_order": "antiferromagnetic"}, "run_times": {"this_property": ["HSE06 single point with band energies, 2 runs (18 atoms, 15 k-points, bands at 8 k-points, spin-polarised): 33 to 66 s each on 16 vCPUs (AMD EPYC).", "PBEsol+U single point, 2 runs (18 atoms, 12 k-points, spin-polarised): 7 s each on 4 vCPUs (AMD EPYC).", "PBEsol+U search for the lowest filling of the orbitals (18 atoms, 12 k-points, spin-polarised, light settings): 6 s on 4 vCPUs (AMD EPYC).", "Together these used 28 vCPU-minutes."]}}